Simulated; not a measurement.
{"material": "Hf0.5Zr0.5O2, as a (001) film at -3% biaxial strain", "series": ["Hf0.5Zr0.5O2, in a cell of 32 formula units, as a (001) film: the strain changes", "Fluorite oxides, in a cell of 32 formula units, as a (001) film at -3% strain: the host changes", "Hf0.5Zr0.5O2, in a cell of 32 formula units, as a film at -3% strain: the film's plane changes"], "method": "Plane-wave PAW DFT in our DFT code, with static nuclei, in a neutral periodic cell of 32 formula units, Hf16Zr16O64. Structures were searched with the learned potential PET-MAD, which also proposed the steps, and relaxed on r²SCAN+rVV10's forces at the k-point (¼, ¼, ¼). Values in r²SCAN, PBEsol and LDA are each relaxed again in that functional, on its own lattice, and HSE06's are single points on the r²SCAN+rVV10 structures. Energies, gaps and charges are taken on four k-points that include Γ, after a search for lower electronic states, which also tries spin in the main method, and in the others if the gap is narrow. A gap is between the last filled and the first empty level there, a defect's included. The smooth cutoff is centred at 570 eV, or 510 eV in HSE06. The film is a bulk cell with no surfaces, whose plane is held at this strain from the same composition's stress-free polar phase (positive is tensile). It can stretch and shear out of that plane. The polar phase's long axis is a, its polar and spacer layers alternate along b, and its polar axis is c. Space groups are those of the pure oxides. Each phase was tested for a plateau by relaxing its atoms further, towards 0.001 eV/Å, and then its cell if they moved, and any fall of over 0.5 meV per formula unit was kept. The cations are in one fixed quasi-random arrangement. Coordinations are Hoppe's effective ones, with their weighted bond lengths. Each rival phase is clamped to the same plane, in the lowest of the orientations that fit it best. The polar phase has the film's named orientation, and is listed again in its own lowest one, which is the fair match for its rivals. Lattices are in the first one's axes. The other methods keep the main one's orientations, which needn't be their lowest, as the functionals differ in how far they favour a denser one. A phase that wasn't found may last in an orientation that fits less well. Two cells' levels are lined up by the mean electrostatic potential at their O atoms. There is no vibrational, surface or interface energy.", "known_errors": ["The checks against measurements give mean differences, for r²SCAN+rVV10 unless another method is named. Our marks were set beforehand. A value's is in brackets, and changes between compositions or stresses have to be within 50% of their size, with 80% going the right way.", "The polar phase's lattice constants, against measured ones of HfO2 with Ce, Y or Zr and of ZrO2: 0.6% off on 16 values (mark 1%). This met our marks.", "The HSE06 gap, against a film of Hf0.5Zr0.5O2: 6% too high on 1 value (mark 10%). This met our marks.", "The tetragonal phase's energy over the monoclinic's at 0 K, against the heats of that change in hot HfO2 and ZrO2: 28% too high on 2 values (mark 30%); the change is 98% off. This missed our marks.", "Whether the dopants with which one lab found a high remanent polarisation (Y, La, Sr, Ba, Nd, Sm and Er) favour polar over monoclinic HfO2, at 6.25%, more than those with a low one (Al, Ga, In, Mg, Co and Ni): 42 of 42 pairs go the right way. This met our marks. The order within either group wasn't tested.", "Which way HfO2's phases move with more Y, Sr, Ba, Mg or Ce, against experiment: 5 of 6 go the right way. This met our marks. The wrong one is Mg's.", "Other dopants weren't checked, nor the effects of vacancies or strain.", "VASP's r²SCAN+rVV10 differs by 6% on 23 energies (of 36 meV per formula unit on average).", "In undoped crystals, on 33 energies (of 47 meV per formula unit on average), the differences from the RPA are 6% for r²SCAN+rVV10, 33% for r²SCAN, 13% for PBEsol, 35% for LDA and 50% for HSE06.", "A doped cell's stress-free phases are searched twice, the second time harder. So a lower form may remain.", "Another quasi-random arrangement of the dopants changed 84 energies between phases by 24% on average, and 28 meV per formula unit at most."], "energy_over_the_polar_phase_meV_per_formula_unit": {"monoclinic (P2₁/c)": {"r²SCAN+rVV10": -32.4, "r²SCAN": -48.6, "PBEsol": -47.7, "LDA": -34.8, "HSE06": -54.0, "methods_agree_on_the_sign": "yes"}, "antipolar orthorhombic (Pbca)": {"r²SCAN+rVV10": -94.9, "r²SCAN": -87.9, "PBEsol": -88.2, "LDA": -94.0, "HSE06": -90.5, "methods_agree_on_the_sign": "yes"}, "tetragonal (P4₂/nmc)": {"r²SCAN+rVV10": 16.8, "r²SCAN": 20.0, "PBEsol": 14.4, "LDA": 1.0, "HSE06": 12.5, "methods_agree_on_the_sign": "too close to tell"}, "non-polar orthorhombic (Pbcn)": {"r²SCAN+rVV10": 19.2, "r²SCAN": -22.7, "PBEsol": 19.6, "LDA": 78.0, "HSE06": -52.7, "methods_agree_on_the_sign": "no"}, "best-oriented polar": {"r²SCAN+rVV10": -66.4, "r²SCAN": -63.6, "PBEsol": -63.0, "LDA": -66.4, "HSE06": -68.1, "methods_agree_on_the_sign": "yes"}}, "lowest_of_these": {"r²SCAN+rVV10": "antipolar", "r²SCAN": "antipolar", "PBEsol": "antipolar", "LDA": "antipolar", "HSE06": "antipolar"}, "changes": {"from": "Hf0.5Zr0.5O2, as a (001) film at 0% biaxial strain", "the monoclinic (P2₁/c) phase's energy over that of the polar phase in the film's named orientation, in meV per formula unit": {"r²SCAN+rVV10": 1.9, "r²SCAN": -0.4, "PBEsol": 3.0, "LDA": 5.0, "HSE06": 1.8, "methods_agree_on_the_sign": "too close to tell"}, "the antipolar orthorhombic (Pbca) phase's energy over that of the polar phase in the film's named orientation, in meV per formula unit": {"r²SCAN+rVV10": -79.0, "r²SCAN": -76.2, "PBEsol": -75.0, "LDA": -78.6, "HSE06": -81.5, "methods_agree_on_the_sign": "yes"}, "the tetragonal (P4₂/nmc) phase's energy over that of the polar phase in the film's named orientation, in meV per formula unit": {"r²SCAN+rVV10": -42.0, "r²SCAN": -40.0, "PBEsol": -41.9, "LDA": -48.5, "HSE06": -46.0, "methods_agree_on_the_sign": "yes"}, "the non-polar orthorhombic (Pbcn) phase's energy over that of the polar phase in the film's named orientation, in meV per formula unit": {"r²SCAN+rVV10": -83.5, "r²SCAN": -85.5, "PBEsol": -79.2, "LDA": -77.1, "HSE06": -85.6, "methods_agree_on_the_sign": "yes"}, "the best-oriented polar phase's energy over that of the polar phase in the film's named orientation, in meV per formula unit": {"r²SCAN+rVV10": -66.4, "r²SCAN": -63.6, "PBEsol": -63.0, "LDA": -66.4, "HSE06": -68.1, "methods_agree_on_the_sign": "yes"}, "the polar phase's gap, in eV": {"r²SCAN+rVV10": -0.07, "r²SCAN": -0.06, "PBEsol": -0.09, "LDA": -0.12, "HSE06": -0.07, "methods_agree_on_the_sign": "yes"}, "the polar phase's last filled and first empty levels, in eV": {"HSE06": [0.08, 0.0]}}, "phases": {"polar orthorhombic (Pca2₁)": {"search": "PET-MAD relaxed 1 start, of which 1 kept this phase, and r²SCAN+rVV10 refined 1.", "r²SCAN+rVV10": {"a_b_c_A": [5.093, 4.889, 5.169], "volume_per_cation_site_A3": 32.17, "by_element": {"Hf": {"coordination": 6.8, "bond_A": 2.109, "bader_charge_e": 2.72}, "Zr": {"coordination": 6.8, "bond_A": 2.12, "bader_charge_e": 2.68}, "O": {"coordination": 3.4, "bond_A": 2.112, "bader_charge_e": -1.35}}, "mean_anion_shifts_from_fluorite_A": {"tetragonal_along_a": 0.339, "polar_along_c": 0.311, "antipolar_along_c": 0.312}, "mean_stress_in_the_plane_GPa": -15.9}, "r²SCAN": {"a_b_c_A": [5.109, 4.899, 5.182]}, "PBEsol": {"a_b_c_A": [5.085, 4.883, 5.165]}, "LDA": {"a_b_c_A": [5.042, 4.847, 5.127]}, "gap_eV": {"r²SCAN+rVV10": 4.51, "r²SCAN": 4.52, "PBEsol": 3.94, "LDA": 3.94, "HSE06": 5.65}}, "monoclinic (P2₁/c)": {"search": "PET-MAD relaxed 4 starts, of which 4 kept this phase, and r²SCAN+rVV10 refined 4.", "r²SCAN+rVV10": {"a_b_c_A": [5.093, 4.889, 5.391], "angles_deg": [97.6, 90.0, 90.0], "volume_per_cation_site_A3": 33.26, "by_element": {"Hf": {"coordination": 6.6, "bond_A": 2.101, "bader_charge_e": 2.71}, "Zr": {"coordination": 6.6, "bond_A": 2.112, "bader_charge_e": 2.67}, "O": {"coordination": 3.4, "bond_A": 2.106, "bader_charge_e": -1.35}}, "mean_stress_in_the_plane_GPa": -14.7}, "r²SCAN": {"a_b_c_A": [5.109, 4.899, 5.427], "angles_deg": [97.8, 90.0, 90.0]}, "PBEsol": {"a_b_c_A": [5.085, 4.883, 5.403], "angles_deg": [98.0, 90.0, 90.0]}, "LDA": {"a_b_c_A": [5.042, 4.847, 5.352], "angles_deg": [98.0, 90.0, 90.0]}, "gap_eV": {"r²SCAN+rVV10": 4.36, "r²SCAN": 4.32, "PBEsol": 3.71, "LDA": 3.7, "HSE06": 5.46}, "last_filled_and_first_empty_levels'_shifts_from_the_polar_phase_eV": {"HSE06": [-0.13, -0.31]}}, "antipolar orthorhombic (Pbca)": {"search": "PET-MAD relaxed 1 start, of which 1 kept this phase, and r²SCAN+rVV10 refined 1.", "r²SCAN+rVV10": {"a_b_c_A": [5.093, 4.889, 5.282], "volume_per_cation_site_A3": 32.88, "by_element": {"Hf": {"coordination": 6.8, "bond_A": 2.13, "bader_charge_e": 2.73}, "Zr": {"coordination": 6.8, "bond_A": 2.141, "bader_charge_e": 2.69}, "O": {"coordination": 3.4, "bond_A": 2.133, "bader_charge_e": -1.35}}, "mean_stress_in_the_plane_GPa": -3.5}, "r²SCAN": {"a_b_c_A": [5.109, 4.899, 5.292]}, "PBEsol": {"a_b_c_A": [5.085, 4.883, 5.276]}, "LDA": {"a_b_c_A": [5.042, 4.847, 5.237]}, "gap_eV": {"r²SCAN+rVV10": 4.55, "r²SCAN": 4.55, "PBEsol": 3.99, "LDA": 3.99, "HSE06": 5.69}, "last_filled_and_first_empty_levels'_shifts_from_the_polar_phase_eV": {"HSE06": [-0.24, -0.19]}}, "tetragonal (P4₂/nmc)": {"search": "PET-MAD relaxed 1 start, of which 1 kept this phase, and r²SCAN+rVV10 refined 1.", "r²SCAN+rVV10": {"a_b_c_A": [5.093, 4.889, 5.235], "volume_per_cation_site_A3": 32.59, "by_element": {"Hf": {"coordination": 6.5, "bond_A": 2.123, "bader_charge_e": 2.73}, "Zr": {"coordination": 6.6, "bond_A": 2.136, "bader_charge_e": 2.69}, "O": {"coordination": 3.3, "bond_A": 2.129, "bader_charge_e": -1.36}}, "mean_stress_in_the_plane_GPa": -9.2}, "r²SCAN": {"a_b_c_A": [5.109, 4.899, 5.259]}, "PBEsol": {"a_b_c_A": [5.085, 4.883, 5.218]}, "LDA": {"a_b_c_A": [5.042, 4.847, 5.151]}, "gap_eV": {"r²SCAN+rVV10": 4.79, "r²SCAN": 4.8, "PBEsol": 4.19, "LDA": 4.13, "HSE06": 5.92}, "last_filled_and_first_empty_levels'_shifts_from_the_polar_phase_eV": {"HSE06": [-0.12, 0.16]}}, "non-polar orthorhombic (Pbcn)": {"search": "PET-MAD relaxed 1 start, of which 1 kept this phase, and r²SCAN+rVV10 refined 1.", "r²SCAN+rVV10": {"a_b_c_A": [5.093, 4.889, 5.792], "volume_per_cation_site_A3": 36.05, "by_element": {"Hf": {"coordination": 5.8, "bond_A": 2.069, "bader_charge_e": 2.73}, "Zr": {"coordination": 5.7, "bond_A": 2.082, "bader_charge_e": 2.7}, "O": {"coordination": 2.9, "bond_A": 2.075, "bader_charge_e": -1.36}}, "mean_stress_in_the_plane_GPa": -6.4}, "r²SCAN": {"a_b_c_A": [5.109, 4.899, 5.818]}, "PBEsol": {"a_b_c_A": [5.085, 4.883, 5.796]}, "LDA": {"a_b_c_A": [5.042, 4.847, 5.723]}, "gap_eV": {"r²SCAN+rVV10": 5.15, "r²SCAN": 5.14, "PBEsol": 4.55, "LDA": 4.56, "HSE06": 6.3}, "last_filled_and_first_empty_levels'_shifts_from_the_polar_phase_eV": {"HSE06": [-0.46, 0.19]}}, "best-oriented polar": {"search": "PET-MAD relaxed 2 starts, of which 2 kept this phase, and r²SCAN+rVV10 refined 2.", "r²SCAN+rVV10": {"a_b_c_A": [5.093, 4.889, 5.305], "volume_per_cation_site_A3": 33.02, "by_element": {"Hf": {"coordination": 6.8, "bond_A": 2.125, "bader_charge_e": 2.73}, "Zr": {"coordination": 6.8, "bond_A": 2.137, "bader_charge_e": 2.69}, "O": {"coordination": 3.4, "bond_A": 2.129, "bader_charge_e": -1.35}}, "mean_stress_in_the_plane_GPa": -4.9}, "r²SCAN": {"a_b_c_A": [5.109, 4.899, 5.32]}, "PBEsol": {"a_b_c_A": [5.085, 4.883, 5.297]}, "LDA": {"a_b_c_A": [5.042, 4.847, 5.255]}, "gap_eV": {"r²SCAN+rVV10": 4.52, "r²SCAN": 4.54, "PBEsol": 3.95, "LDA": 3.95, "HSE06": 5.65}, "last_filled_and_first_empty_levels'_shifts_from_the_polar_phase_eV": {"HSE06": [-0.12, -0.11]}}}, "r²SCAN+rVV10_structure_of_the_polar_phase": {"cell_A": [[10.186, 0.0, 0.0], [0.0, 9.777, 0.0], [-0.007, 0.01, 10.337]], "fractional_positions": {"Hf": "0.0166 0.0105 0.0000; 0.0167 0.0110 0.5000; 0.9828 0.2392 0.7493; 0.0168 0.5106 0.5006; 0.9833 0.7397 0.2504; 0.2669 0.2404 0.5000; 0.2668 0.7395 0.4997; 0.4832 0.2400 0.2504; 0.4834 0.2400 0.7501; 0.5170 0.5103 0.0003; 0.5168 0.5102 0.5002; 0.4834 0.7391 0.2501; 0.7331 0.0111 0.7501; 0.7668 0.2391 0.9996; 0.7666 0.2397 0.5003; 0.7667 0.7402 0.0006", "Zr": "0.9837 0.2400 0.2503; 0.0152 0.5099 0.9997; 0.9832 0.7409 0.7502; 0.2335 0.0093 0.2503; 0.2333 0.0105 0.7490; 0.2667 0.2402 0.9996; 0.2339 0.5100 0.2505; 0.2336 0.5096 0.7494; 0.2658 0.7396 0.0000; 0.5167 0.0101 0.9999; 0.5160 0.0105 0.4995; 0.4840 0.7399 0.7499; 0.7337 0.0100 0.2498; 0.7333 0.5094 0.2501; 0.7335 0.5091 0.7502; 0.7669 0.7404 0.4998", "O": "0.1291 0.1479 0.1246; 0.1207 0.1488 0.3760; 0.1285 0.1503 0.6242; 0.1193 0.1489 0.8744; 0.0624 0.4146 0.1856; 0.1859 0.4144 0.4369; 0.0616 0.4143 0.6854; 0.1868 0.4148 0.9363; 0.1287 0.6491 0.1260; 0.1204 0.6496 0.3757; 0.1295 0.6490 0.6240; 0.1200 0.6484 0.8749; 0.0623 0.9139 0.1845; 0.1867 0.9146 0.4374; 0.0618 0.9156 0.6838; 0.1865 0.9151 0.9352; 0.3802 0.1019 0.1255; 0.3702 0.1034 0.3749; 0.3794 0.1031 0.6246; 0.3710 0.1022 0.8741; 0.3128 0.3351 0.1860; 0.4359 0.3372 0.4341; 0.3127 0.3350 0.6845; 0.4372 0.3369 0.9333; 0.3804 0.6012 0.1249; 0.3710 0.6021 0.3754; 0.3794 0.6015 0.6236; 0.3710 0.6009 0.8753; 0.3132 0.8346 0.1865; 0.4366 0.8359 0.4339; 0.3123 0.8356 0.6836; 0.4364 0.8360 0.9352; 0.6293 0.1501 0.1249; 0.6207 0.1506 0.3751; 0.6295 0.1497 0.6255; 0.6215 0.1498 0.8744; 0.5619 0.4143 0.1848; 0.6863 0.4143 0.4367; 0.5617 0.4143 0.6847; 0.6866 0.4140 0.9371; 0.6289 0.6495 0.1250; 0.6197 0.6486 0.3751; 0.6293 0.6481 0.6249; 0.6204 0.6485 0.8764; 0.5626 0.9141 0.1864; 0.6870 0.9154 0.4362; 0.5625 0.9158 0.6865; 0.6873 0.9143 0.9345; 0.8794 0.1013 0.1236; 0.8705 0.1021 0.3758; 0.8789 0.1009 0.6247; 0.8706 0.1008 0.8745; 0.8128 0.3357 0.1829; 0.9355 0.3369 0.4361; 0.8123 0.3344 0.6849; 0.9360 0.3355 0.9327; 0.8793 0.6026 0.1253; 0.8717 0.6015 0.3751; 0.8798 0.6013 0.6249; 0.8691 0.6030 0.8757; 0.8126 0.8350 0.1853; 0.9370 0.8374 0.4333; 0.8121 0.8365 0.6860; 0.9368 0.8361 0.9372"}}, "run_times": ["one phase's search with PET-MAD, and its r²SCAN+rVV10 relaxations in our DFT code, 5 runs (96 atoms): 59 to 85 s each on 4 vCPUs (AMD EPYC).", "tighter r²SCAN+rVV10 relaxations of the phases in our DFT code, 7 runs (96 atoms): 64 to 160 s each on 8 vCPUs (AMD EPYC, Intel Xeon).", "one phase's r²SCAN+rVV10 relaxations in our DFT code as a clamped film, with starts and steps from PET-MAD, 6 runs (96 atoms): 69 to 336 s each on 4 vCPUs (AMD EPYC).", "r²SCAN+rVV10 single points in our DFT code, with a search for lower electronic states and Bader charges (96 atoms): 606 s on 16 vCPUs (AMD EPYC).", "the phases, bands and saddle relaxed again in r²SCAN, in our DFT code, with steps from PET-MAD (96 atoms): 1,767 s on 8 vCPUs (AMD EPYC).", "tighter r²SCAN relaxations of the phases in our DFT code (96 atoms): 601 s on 8 vCPUs (Intel Xeon).", "r²SCAN single points in our DFT code, with a search for lower electronic states (96 atoms): 345 s on 16 vCPUs (AMD EPYC).", "the phases, bands and saddle relaxed again in PBEsol, in our DFT code, with steps from PET-MAD (96 atoms): 896 s on 8 vCPUs (AMD EPYC).", "tighter PBEsol relaxations of the phases in our DFT code (96 atoms): 293 s on 8 vCPUs (AMD EPYC).", "PBEsol single points in our DFT code, with a search for lower electronic states (96 atoms): 74 s on 16 vCPUs (AMD EPYC).", "the phases, bands and saddle relaxed again in LDA, in our DFT code, with steps from PET-MAD (96 atoms): 1,620 s on 8 vCPUs (AMD EPYC).", "tighter LDA relaxations of the phases in our DFT code (96 atoms): 308 s on 8 vCPUs (AMD EPYC).", "LDA single points in our DFT code, with a search for lower electronic states (96 atoms): 102 s on 16 vCPUs (AMD EPYC).", "HSE06 single points in our DFT code, with a search for lower electronic states (96 atoms): 82 s on one H200."]}